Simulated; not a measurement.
{"formula": "CrGa2", "space_group": "P4/mmm", "property": "magnetic ground state among collinear orders", "method": {"name": "r²SCAN", "program": "dft", "known_error": "On metals of V to Ni other than oxides and halides in our tests, it told rightly whether a magnet has a net moment or is an antiferromagnet in 82 of 96, made strong magnets' net moments 14% too large on average, and gave moments to 13 of 22 that have no magnetic order. Its competing phases and elements may have used any of our builds. Put on one zero, their energies agreed within 0.13 meV per atom in nine of ten, but about one magnetic run in fifty ended in another state."}, "notes": ["The moments are spins alone, and a site's is that within a sphere whose radius is about 0.4 of its atom's shortest bond.", "r²SCAN puts the magnetic metals Cr, Fe and Co too low in energy beside many of their compounds, so one that has been made can seem unstable, most of all where that element is among its competing phases.", "Plain r²SCAN's moments in the antiferromagnetic metals that we tested were about right where the measured ones are large, but 1 to 2 μB too high where those are about 2 μB or less. Plain r²SCAN also gives moments, small or large, to many metals that have no magnetic order.", "r²SCAN's large moments on Cr made several metals' volumes over 5% too large in our tests."], "caution": "Some of these results are doubtful; see the notes after them.", "values": {"magnetic_order": "antiferromagnetic", "kind_of_order_is_decided_in_this_method": true, "net_moment_μB_per_formula_unit": 0.0, "site_moments_μB": {"Cr": [2.68, -2.68]}, "list_of_orders": [{"order": "the ground state's order (spins opposed in all of the Cr–Cr pairs at 2.68 Å and none at 4.38 Å)", "energy_meV_per_magnetic_atom": -214}, {"order": "spins opposed in none of the Cr–Cr pairs at 2.68 Å and all at 4.38 Å", "energy_meV_per_magnetic_atom": -46}, {"order": "spins opposed in none of the Cr–Cr pairs at 2.68 Å and half at 4.38 Å", "energy_meV_per_magnetic_atom": -23}, {"order": "parallel spins", "energy_meV_per_magnetic_atom": 0}]}, "structure": {"cell": {"a": 4.379, "c": 2.682}, "sites": [["Cr", "1a", 0, 0, 0], ["Ga", "2e", 0, 0.5, 0.5]], "relaxed_in": "r²SCAN", "starting_structure": "a calculated one from the Open Quantum Materials Database"}, "ground_state": {"method": "r²SCAN", "program": "dft", "energy_above_hull_meV_per_atom": 37}, "notes_on_the_results": {"notes": ["By their coarse meshes of k-points, the list's energies can be several meV off.", "Spins are opposed in all of the Cr–Cr pairs at 2.68 Å. The spins form alternating (001) layers, 2.7 Å apart.", "This is the lowest state found from 19 collinear starts. The list's distances and energies, per Cr, are from rougher runs with fewer k-points, on one structure close to the final one. With the two compared states relaxed and with the full k-points, this state lies 187 meV per Cr below parallel spins. The list leaves out further states, from +123 up."]}}